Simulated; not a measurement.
{"formula": "In3Se", "space_group": "Cmmm", "property": "relaxed structure and formation energy", "method": {"name": "r²SCAN+rVV10", "program": "dft"}, "notes": ["A learned potential took the relaxation's first steps, and DFT finished it. No distortion of lower symmetry was looked for, except any that an order of spins or orbitals brings, so the crystal may be unstable against one.", "The hull is built from a list of measured and predicted phases of these elements, in the same method. Most of those were relaxed by a learned potential and then loosely by DFT, which in a few left the potential's cell as it was.", "The states at the Fermi level are averaged over about 0.1 eV.", "A label such as In1 counts that element's sites, in the structure's order.", "The formation energy is relative to fcc In and trigonal Se."], "values": {"formation_energy_eV_per_atom": -0.251, "energy_above_hull_meV_per_atom": 76, "cohesive_energy_eV_per_atom": 2.91, "band_gap_eV": 0.0, "states_at_fermi_level_per_eV_per_atom": 0.38, "unenhanced_sommerfeld_coefficient_mJ_per_K2_per_mol_of_atoms": 0.9, "density_g_per_cm3": 6.63, "volume_Å3_per_atom": 26.52, "magnetic_order": "none", "dimensions_of_bonding": 3, "is_polar": false, "nearest_neighbours_Å": {"In–Se": 2.85}, "neighbours": {"In1": "2 Se at 3.02 Å and 4 In at 3.11 Å", "In2": "2 Se at 2.85 Å and 4 In (2 at 3.04 and 2 at 3.11 Å)", "Se": "6 In (4 at 2.85 and 2 at 3.02 Å) [SeIn₆ octahedron, angles 86 to 94°]"}, "lowest_mixture_of_other_formulas": [{"formula": "InSe", "space_group": "R3m", "share_of_atoms": 0.5, "formation_energy_eV_per_atom": -0.654, "structure_is_from": "the Materials Project"}, {"formula": "In", "share_of_atoms": 0.5}], "energy_above_that_mixture_meV_per_atom": 76}, "structure": {"cell": {"a": 6.042, "b": 9.061, "c": 3.875}, "sites": [["In", "2a", 0, 0, 0], ["In", "4j", 0, 0.2689, 0.5], ["Se", "2b", 0.5, 0, 0]], "relaxed_in": "r²SCAN+rVV10", "before_relaxation": {"source": "a calculated one from the Alexandria database", "space_group": "Cmmm", "cell": {"a": 6.157, "b": 9.368, "c": 3.902}, "sites": [["In", "2a", 0, 0, 0], ["In", "4j", 0, 0.2722, 0.5], ["Se", "2b", 0.5, 0, 0]]}}, "notes_on_the_results": {"notes": ["Another structure of this formula, one from the Materials Project in space group Pm-3m, lies 136 meV per atom above the crystal.", "No moments survive from a start with parallel spins."], "on_the_method": {"known_error": "On compounds with a large volume per atom in our tests, it missed measured formation enthalpies by 0.06 eV per atom and volumes by 1.7% on average. Its competing phases and elements may have used any of our builds. Put on one zero, their energies agreed within 0.13 meV per atom in nine of ten, but about one magnetic run in fifty ended in another state."}}, "run_times": {"relaxation_and_ground_state": ["The learned potential PET-MAD, first guess at the structure, which DFT may not use (4 atoms): 11 s on 4 vCPUs (AMD EPYC).", "r²SCAN+rVV10 single point, 3 runs (4 atoms): from 6 s (288 k-points, light settings) to 11 s (288 k-points, spin-polarised, light settings) on 4 vCPUs (AMD EPYC), summing to 26 s.", "r²SCAN+rVV10 relaxation (4 atoms, 336 k-points, 7 steps): 25 s on 4 vCPUs (AMD EPYC).", "r²SCAN+rVV10 relaxation (4 atoms, 2,016 k-points, 7 steps): 20 s on 16 vCPUs (AMD EPYC).", "r²SCAN+rVV10 single point with band energies (4 atoms, 420 k-points, bands at 334 k-points): 6 s on 16 vCPUs (AMD EPYC).", "Together these used 11 vCPU-minutes."]}}